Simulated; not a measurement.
{"formula": "Gd2O2IBr", "space_group": "P4mm", "property": "refractive index and optical absorption", "method": {"name": "r²SCAN+rVV10 by independent particles, moved to HSE06's gap, without excitons, local fields, phonons or spin–orbit coupling", "program": "dft", "known_error": "We have no test on magnets, and in our tests on 54 other crystals with direct gaps over 1.2 eV, it missed the refractive index measured below the gap by 3% on average."}, "notes": ["In a magnet one shift for all transitions is crude, and those within an ion's own shell, which colour many such crystals, are missing. Local fields would lower the index and the absorption most for light polarised perpendicular to its layers. In our tests on four layered semiconductors, that index less the one within the layers was 0.2 to 0.6 too high, so a large birefringence may be half the real one, and a small one many times too small or of the wrong sign. If p, d or f levels of I form a band edge, spin–orbit coupling mixes them, which can brighten a weak or forbidden transition, though not one that parity forbids, and can shrink the spread between polarisations. r²SCAN+rVV10 misplaces the f levels of Gd, so the transitions from or to them are unreliable.", "Spin–orbit coupling, which is left out, narrows the band gap by an estimated 0.25 eV, and may move the onsets by as much.", "The remaining notes are on the crystal's structure and ground state.", "The gap in r²SCAN+rVV10 is typically 20 to 30% too narrow, by our tests.", "With spin–orbit coupling a gap in r²SCAN+rVV10 is usually too narrow, so it needn't be nearer the real one than the gap without.", "r²SCAN+rVV10 can choose the wrong magnetic order, or give one to a crystal that really has none."], "caution": "The crystal's structure or ground state is in some doubt; see the notes after the results.", "values": {"refractive_index_at_long_wavelengths": 2.07, "electronic_permittivity": 4.27, "refractive_index_at_589_nm": 2.12, "refractive_index_at_589_nm_by_polarisation": {"across c": 2.15, "along c": 2.05}, "birefringence_at_long_wavelengths": 0.094, "birefringence_at_589_nm": 0.102, "abbe_number": 32, "onset_of_direct_absorption_at_1_per_μm_eV": 4.81, "onset_above_band_gap_eV": 0.28, "onset_of_direct_absorption_at_10_per_μm_eV": 5.52, "direct_absorption_at_589_nm_per_μm": 0, "efficiency_of_an_ideal_solar_cell_0.5_μm_thick_by_direct_absorption_percent": 0.0}, "structure": {"cell": {"a": 3.922, "c": 8.688}, "sites": [["Gd", "1a", 0, 0, 0], ["Gd", "1b", 0.5, 0.5, 0.2627], ["O", "2c", 0.5, 0, 0.1321], ["I", "1a", 0, 0, 0.4798], ["Br", "1b", 0.5, 0.5, 0.817]], "relaxed_in": "r²SCAN+rVV10", "starting_structure": "a calculated one, made by putting other elements into a structure from the Materials Project or the Crystallography Open Database and relaxing it with the learned potential PET-OMat"}, "ground_state": {"method": "r²SCAN+rVV10", "program": "dft", "energy_above_hull_meV_per_atom": 5, "magnetic_order": "ferrimagnetic", "kind_of_order_is_decided_in_this_method": false}, "notes_on_the_results": {"notes": ["Every transition is moved up by 1.07 eV, which makes the least direct gap 4.70 eV, as in HSE06. The band gap in HSE06 is 4.54 eV, and without a phonon or the flip of a spin nothing is absorbed between the two.", "The transition across r²SCAN+rVV10's least direct gap, at R, is forbidden or nearly so: its Kane energy 2|p|²/m is under 0.01 eV. The first transition at that point whose mean Kane energy is 1 eV or more lies 1.68 eV higher.", "Some polarisation reaches 1 per μm at 4.80 eV, and at 4.99 eV all of them do, a spread of 0.18 eV. By axis, it is first reached at 4.80 eV across c and 4.99 eV along c.", "Up to 12 eV, the mean ε₂, smoothed by 0.1 eV, has a peak of 7.7 at 8.6 eV.", "The onsets share the error of HSE06's gap. In our tests on crystals other than halides to which it gave 4 to 6 eV, HSE06 missed 14 measured band gaps by 0.4 eV on average, nearly always too narrow, and 28 edges of absorption by as much, either way.", "The remaining notes are on the crystal's structure and ground state.", "The magnetic order is undecided, since the lowest states are too close to rank with confidence. Its opposed Gd moments are equal, as in an antiferromagnet, and it counts as ferrimagnetic only because no symmetry relates their sites."]}, "run_times": {"this_property": ["HSE06 single point with band energies, 2 runs (6 atoms, 75 k-points, spin-polarised): 25 s (bands at 7 k-points) and 36 s (bands at 2 k-points) on 16 vCPUs (Intel Xeon).", "r²SCAN+rVV10 single point with independent-particle optics (6 atoms, 392 k-points, 196-point k-mesh for the optics, 86 bands, k·p interpolation between the k-points, spin-polarised): 1.9 min on 4 vCPUs (Intel Xeon).", "r²SCAN+rVV10 single point with independent-particle optics (6 atoms, 392 k-points, 1 k-point for the optics, 38 empty bands, spin-polarised): 3.2 min on 4 vCPUs (Intel Xeon).", "Together these used 36 vCPU-minutes."]}}